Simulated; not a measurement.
{"formula": "AlBr3", "space_group": "P2_1/c", "property": "relaxed structure and formation energy", "method": {"name": "r²SCAN+rVV10", "program": "dft", "known_error": "On crystals of molecules or chains in our tests, it missed measured formation enthalpies by 0.07 eV per atom and volumes by 3% on average. Its competing phases and elements may have used any of our builds. Put on one zero, their energies agreed within 0.13 meV per atom in nine of ten, but about one magnetic run in fifty ended in another state."}, "notes": ["A learned potential took the relaxation's first steps, and DFT finished it. No distortion of lower symmetry was looked for, except any that an order of spins or orbitals brings, so the crystal may be unstable against one.", "The hull is built from a list of measured and predicted phases of these elements, in the same method. Most of those were relaxed by a learned potential and then loosely by DFT, which in a few left the potential's cell as it was.", "The cohesive energy is relative to free atoms, and not to free molecules.", "A label such as Br1 counts that element's sites, in the structure's order.", "The formation energy is relative to fcc Al and solid Br₂.", "A real form can lie above another if it is made at high pressure or temperature. DFT can also misrank two forms, as r²SCAN puts rutile above anatase, and hcp Co above bcc.", "Another structure of this formula may hold other molecules, as an isomer does, and then isn't a form of the same compound.", "In a crystal of molecules, the gap in r²SCAN+rVV10 was typically 35 to 45% narrower than by G₀W₀ in our tests."], "structure": {"cell": {"a": 7.436, "b": 6.894, "c": 10.069, "beta": 96.84}, "sites": [["Al", "4e", 0.2012, 0.0952, 0.0494], ["Br", "4e", 0.0784, 0.5713, 0.3475], ["Br", "4e", 0.251, 0.0923, 0.5058], ["Br", "4e", 0.4116, 0.5874, 0.6693]], "relaxed_in": "r²SCAN+rVV10", "before_relaxation": {"source": "a measured one from the Crystallography Open Database", "space_group": "P2_1/c", "cell": {"a": 7.525, "b": 7.095, "c": 10.301, "beta": 96.45}, "sites": [["Al", "4e", 0.1975, 0.0918, 0.0508], ["Br", "4e", 0.0815, 0.5686, 0.3537], ["Br", "4e", 0.2499, 0.1075, 0.5096], ["Br", "4e", 0.4007, 0.5847, 0.6676]]}}, "values": {"formation_energy_eV_per_atom": -1.22, "energy_above_hull_meV_per_atom": 26, "cohesive_energy_eV_per_atom": 3.27, "band_gap_eV": 4.58, "gap_is_direct": true, "least_direct_gap_eV": 4.58, "density_g_per_cm3": 3.46, "volume_Å3_per_atom": 32.03, "magnetic_order": "none", "dimensions_of_bonding": 0, "is_polar": false, "nearest_neighbours_Å": {"Al–Br": 2.24}, "neighbours": {"Al": "4 Br (2 at 2.24, 1 at 2.42 and 1 at 2.44 Å) [AlBr₄ tetrahedron, angles 94 to 122°]", "Br1": "2 Al at 2.42 and 2.44 Å (86° apart)", "Br2": "1 Al at 2.24 Å", "Br3": "1 Al at 2.24 Å"}, "shortest_distances_of_other_pairs_Å": {"Al–Al": 3.31}, "lowest_mixture_of_other_formulas": [{"formula": "AlBr4", "space_group": "P-1", "share_of_atoms": 0.938, "formation_energy_eV_per_atom": -0.952, "structure_is_from": "OQMD"}, {"formula": "Al", "share_of_atoms": 0.062}], "energy_above_that_mixture_meV_per_atom": -327}, "measured": ["Measured at 293 K: a = 7.525 Å, b = 7.095 Å, c = 10.301 Å and β = 96.45° (Acta Chemica Scandinavica, 1997; COD 1557154). The relaxed volume is 6.2% smaller. In the measured cell, the relaxed fractional coordinates put every atom within 0.12 Å of its measured place.", "The measured melting point is 371 K (quoted by Seko et al., arXiv:1310.1546, 2013).", "The measured heat capacity is 25.15 J/(K·mol of atoms), at 298.15 K (quoted by the CRC Handbook of Chemistry and Physics, 2000).", "The measured standard entropy is 45.05 J/(K·mol of atoms), at 298.15 K (quoted by the CRC Handbook of Chemistry and Physics, 2000).", "Measured: cohesive energy 2.95 eV per atom (heats of formation).", "Measured: cohesive energy 262 kcal/mol (298 K).", "Measured: density 3.2 g/cm³ (given as relative density).", "Measured: density 3.205 g/cm³ (monoclinic).", "Measured: formation enthalpy -527.2 kJ/mol, or -1.366 eV/atom (298.15 K, evaluated thermochemical table).", "Measured: formation enthalpy -125.8 kcal/mol (298 K).", "Measured: formation enthalpy -527.2 kJ/mol (298.15 K, evaluated thermochemical table).", "Measured: volume 34.16 Å³/atom (293 K, diffraction).", "Measured: volume 33.86 Å³/atom (diffraction)."], "notes_on_the_results": {"notes": ["Its volume ends 6% smaller than in the measured structure from which it began. The calculation leaves out thermal and zero-point expansion.", "Through its 4 Br, Al shares an edge with 1 Al.", "The strongest bonds, judged by their lengths, form separate Al₂Br₆ groups, and the shortest contact between those is Al–Br at 3.83 Å.", "The crystal lies 26 meV per atom above another structure of this formula, one built by analogy with a form of InBr₃, in space group C2/m. That structure has a formation energy of −1.246 eV per atom and 26.9 Å³ per atom, and is listed with 8 atoms in its primitive cell. On its own mesh of k-points, that structure's gap is 4.2 eV in r²SCAN+rVV10.", "No moments survive from a start with parallel spins.", "The band gap is direct, at Γ."]}, "run_times": {"relaxation_and_ground_state": ["r²SCAN+rVV10 single point (16 atoms, 18 k-points, spin-polarised): 4 s on 16 vCPUs (AMD EPYC).", "r²SCAN+rVV10 relaxation, 2 runs (16 atoms): 6 s (72 k-points, 2 steps) and 7 s (18 k-points, 8 steps) on 16 vCPUs (Intel Xeon).", "r²SCAN+rVV10 single point with band energies (16 atoms, 18 k-points, bands at 69 k-points): 8 s on 16 vCPUs (AMD EPYC).", "r²SCAN+rVV10 single point with band energies (16 atoms, 18 k-points, bands at 5 k-points): 11 s on 4 vCPUs (Intel Xeon).", "Together these used 7.4 vCPU-minutes."]}}